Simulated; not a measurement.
{"formula": "SrLaFe2O6", "space_group": "R32", "property": "electric field gradients and quadrupole couplings", "method": {"name": "r²SCAN+U (U = 2.5 eV on Fe)", "program": "dft", "known_error": "In our tests on 74 crystals, none a known magnet or with a U, 83 quadrupole couplings lay typically 10% from the measured ones, but small ones can be far off, and in four salts with nearly degenerate d orbitals Fe's Mössbauer splittings were mostly 1.6 to 3 times too large."}, "notes": ["The gradients are for atoms at rest. Vzz is the tensor's principal value of largest size. A coupling is the size of eQVzz/h, for the isotope's tabulated quadrupole moment Q (Stone, IAEA, INDC(NDS)-0833, 2021). A site's number counts its element's sites in the structure's order.", "The gradients are those of the magnetic state, whose order, uneven filling of the orbitals or slight distortion can give a site a gradient or an asymmetry that the structure's symmetry forbids. Where it makes a site's atoms differ, the largest is given. An NQR line leaves out the hyperfine field of that order, which would split it.", "The remaining notes are on the crystal's structure and ground state.", "r²SCAN+U can choose the wrong magnetic order, or give one to a crystal that really has none."], "caution": "Some of these results are doubtful; see the notes after them.", "values": {"sites": {"Sr": {"Vzz_1e21_V_per_m2": 2.17, "asymmetry": 0.0, "isotope": "87Sr", "quadrupole_coupling_size_MHz": 16.0, "highest_NQR_line_MHz": 2.67}, "La": {"Vzz_1e21_V_per_m2": 5.16, "asymmetry": 0.0, "Vzz_axis": "along c", "isotope": "139La", "quadrupole_coupling_size_MHz": 25.7, "highest_NQR_line_MHz": 5.51}, "Fe": {"Vzz_1e21_V_per_m2": 0.43, "asymmetry": 0.0}, "O1": {"Vzz_1e21_V_per_m2": 8.02, "asymmetry": 0.41, "isotope": "17O", "quadrupole_coupling_size_MHz": 4.96, "highest_NQR_line_MHz": 1.44}, "O2": {"Vzz_1e21_V_per_m2": 7.48, "asymmetry": 0.24, "isotope": "17O", "quadrupole_coupling_size_MHz": 4.63, "highest_NQR_line_MHz": 1.37}}}, "structure": {"cell": {"a": 5.524, "c": 13.387}, "sites": [["Sr", "3a", 0, 0, 0], ["La", "3b", 0, 0, 0.5], ["Fe", "6c", 0, 0, 0.2501], ["O", "9d", 0.4613, 0, 0], ["O", "9e", 0.5516, 0, 0.5]], "relaxed_in": "r²SCAN+U (U = 2.5 eV on Fe)", "starting_structure": "a calculated one from the Materials Project"}, "ground_state": {"method": "r²SCAN+U", "program": "dft", "energy_above_hull_meV_per_atom": 13, "magnetic_order": "ferromagnetic"}, "notes_on_the_results": {"notes": ["At Sr, Fe, O1 and O2, a coarser mesh of k-points may change the gradient by up to a quarter, or by 0.04 × 10²¹ V/m² where it is small.", "The remaining notes are on the crystal's structure and ground state.", "Another structure of this formula, one built by analogy with a form of CaLaFe₂O₆, in space group P2_1/m, lies 6 meV per atom below the crystal.", "The Fe ions lie on a symmetry axis and, by a rough count from the net moment, may have their d level partly filled, and no run started from a Jahn–Teller distortion that alternates from ion to ion. So r²SCAN+U could have missed a gap that needs such a distortion, or an order of the orbitals or charges.", "The electrons with a U may settle in several states, and this is the lowest that a search found in this cell.", "The crystal comes out as a metal with its U, which suits insulators: a U favours moments, and an order of charges or orbitals that would open a gap can be missed."]}, "run_times": {"this_property": ["r²SCAN+U single point with electric field gradients, 2 runs (10 atoms, spin-polarised): 67 s (12×12×12 k-mesh) and 2.1 min (15×15×15 k-mesh) on 16 vCPUs (AMD EPYC)."]}}